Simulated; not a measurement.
{"property": "formation energy and charge levels of a defect in a 2D semiconductor or insulator", "host": "monolayer WSe₂ (2H)", "formula": "WSe2", "defect": "Si on a site of W beside a vacancy on a site of Se", "symbol": "Si_W–v_Se", "series": ["Atoms on a site of W, beside a vacancy on a site of Se, in monolayer WSe₂, with what is put in changing", "Monolayers with Si on the site of a cation beside a vacancy on the site of an anion, with the host changing"], "method": "Plane-wave PAW DFT in our DFT code, on a free-standing monolayer that repeats only in its plane, with no symmetry and no vibrations. r²SCAN+rVV10 made 90 rough relaxations in a cell of 48 sites at one k-point, from different sites, remade bonds, random moves and net spins, and from the lowest neutral shapes among 120 relaxations in the learned potential PET-MAD and in another. r²SCAN+rVV10 relaxed the lowest few at each charge in the main cell of 108 sites at Γ, and HSE06, which has no dispersion here, relaxed the lowest few of those, and each charge's shape at the next. r²SCAN+rVV10 also tried HSE06's lowest. rev-vdW-DF2 relaxed only r²SCAN+rVV10's lowest, or failing that HSE06's. Each of these three functionals has its own lattice, which is held. Forces were brought under 0.025 eV/Å. The charges from −2 to +2 were tried. The screened hybrid is a single point on HSE06's structure. It is r²SCAN with a share of exact exchange that follows the sheet's calculated screening, from 6% at short range to 100% at long range. Spin–orbit coupling is only in the values that name it, which are single points with any moment along the normal. Each listed charge's lowest state in the main cell was tested by our DFT code's search for lower electronic states. A charged cell is corrected to a lone defect by our own form of the dielectric-slab correction (after Komsa and others, Phys. Rev. X 4, 031044), with r²SCAN+rVV10's static polarisabilities and the far atoms' potentials.", "lab_check_and_known_error": "This kind missed its lab check for levels, sites and ionisation energies, and passed it for the type of doping. The levels were measured by tunnelling in Mo and W dichalcogenides on substrates, while these sheets are free, and are themselves uncertain by 0.1 to 0.35 eV. With spin–orbit shifts added, HSE06's one-electron levels missed 21 measured depths by 0.30 eV on average (14% of the gap, against a mark of 10%), mostly by being shallower, and ordered 87% of clearly different pairs rightly. Its charge transition levels missed 12 by 0.29 eV (15%), the screened hybrid's by 0.27 (14%), and both ordered only 55% rightly. HSE06 had the measured type of doping in 24 of 26 cases, and the site, shape or spin in 10 of 14, some of them measured on thicker crystals, and two hosts' ionisation energies missed by 3% on average. Before doubtful measurements were set aside those were 25 of 29, 10 of 15 and, for three hosts, 6%. No formation energy was checked against a measurement. In r²SCAN+rVV10, and mostly in Mo and W dichalcogenides, a cell about twice as large moved formation energies and levels by 0.02 eV on average (under 1% of the mean energy or gap), though a shallow carrier's can move by 0.2. In that functional VASP repeated 49 formation energies to 0.02 eV on average (0.7% of their mean size), and 99 levels to under 0.01 eV (0.3% of the gap). In 59 cases from across this kind, a search with three times the starts found an HSE06 state that was over 0.1 eV lower (4% of a typical gap) at 10 of 195 charges, by up to 0.85 eV, though at none in a Mo or W dichalcogenide.", "definitions": "A defect counts as named while its guests stay near their sites and no other atom leaves its own by most of a bond. Other defects of the same atoms, such as swaps, weren't searched in full. Charge transition levels are thermodynamic, between the lowest shapes and spins found at each charge, and include the weakly screened energy of charging a sheet in vacuum. Of the band gaps, only the screened hybrid's and G₀W₀'s have that energy too, so a level just beyond another method's edge (a negative depth) can be inside a free sheet's gap. The screened hybrid's depths can be a few tenths of an eV too large, as its gap is mostly wider than G₀W₀'s and lacks spin–orbit coupling. A substrate or a dielectric would narrow the gap, and make donors and acceptors shallower. A carrier spreads over the cell if its mean weight on the outer half of the atoms is over 60% of that on all. A charge that is only such a carrier isn't counted, and a method that doesn't hold a charge has no value for its levels. A defect that is positive at mid-gap acts as a donor, and one that is negative as an acceptor, while a neutral one may still be a deep trap. There two charges are given where a level lies within 0.1 eV, and a neutral defect's spread carrier counts as given up. The screening length is 2π times the in-plane polarisability. One-electron levels are Kohn–Sham eigenvalues above that method's valence band, aligned by the far atoms with no charge correction. They're among the ten bands on either side of the last filled one, less those that spread over the cell. Without spin or spin–orbit coupling each holds two electrons. HSE06's solid reservoirs have r²SCAN+rVV10's cells, which are scaled to its own minimum unless they hold layers, chains or molecules. In a limit that is rich in one of the host's elements, the monolayer sets the other's, and no further compound is considered. A method in which the monolayer is unstable against its elements has no such limits. Heights count from the bent sheet, and nearest atoms are in Å from the defect's middle, with z along the normal. Moments are Hirshfeld's. A small v is a vacancy.", "notes": ["In HSE06 the level to the charge +2 lies well inside the valence band, and isn't listed."], "host_values": {"lattice_constants_Å": {"HSE06": [3.287], "r²SCAN+rVV10": [3.299], "rev-vdW-DF2": [3.304]}, "bonds_in_HSE06_Å": {"W–Se": [2.52]}, "band_gap_eV": {"HSE06": 2.08, "screened hybrid": 2.58, "r²SCAN+rVV10": 1.7, "rev-vdW-DF2": 1.6, "r²SCAN+rVV10 with spin–orbit coupling": 1.41, "G₀W₀ from r²SCAN, on HSE06's structure": 2.35}, "valence_band_from_the_vacuum_eV": {"HSE06": -5.47, "screened hybrid": -5.77, "r²SCAN+rVV10": -5.34, "rev-vdW-DF2": -5.31, "r²SCAN+rVV10 with spin–orbit coupling": -5.09}, "static_screening_length_in_r²SCAN+rVV10_Å": 44.1, "formation_energy_eV_per_formula_unit": {"HSE06": -1.94, "r²SCAN+rVV10": -1.62, "rev-vdW-DF2": -1.48}}, "formation_energy_when_neutral_eV": {"from diamond-structure Si, bcc W and solid Se (P3_121)": {"HSE06": 5.15, "r²SCAN+rVV10": 4.93, "rev-vdW-DF2": 4.85}, "on the two limits": "They are lower bounds, since a guest's own compounds with the host's elements may form first, which can raise them by several eV.", "W-rich, with Si from diamond-structure Si": {"HSE06": 4.18, "r²SCAN+rVV10": 4.12, "rev-vdW-DF2": 4.11}, "Se-rich, with Si from diamond-structure Si": {"HSE06": 3.21, "r²SCAN+rVV10": 3.31, "rev-vdW-DF2": 3.37}}, "energy_to_part_it_into_its_two_neutral_defects_eV": {"HSE06": 1.52, "r²SCAN+rVV10": 1.45, "rev-vdW-DF2": 1.29}, "charge_with_the_Fermi_level_at_mid_gap": {"HSE06": "0", "screened hybrid": "0", "r²SCAN+rVV10": "0", "rev-vdW-DF2": "0"}, "charges_stable_within_the_gap": {"HSE06": [1, 0, -1], "screened hybrid": [1, 0, -1]}, "charge_transition_levels": [{"transition": "(+1/0)", "from_the_vacuum_eV": {"HSE06": -5.31, "screened hybrid": -5.3, "r²SCAN+rVV10": -5.27, "rev-vdW-DF2": -5.31, "r²SCAN+rVV10 with spin–orbit coupling": -5.22}, "above_the_valence_band_eV": {"HSE06": 0.17, "screened hybrid": 0.47, "r²SCAN+rVV10": 0.08, "rev-vdW-DF2": 0.0, "r²SCAN+rVV10 with spin–orbit coupling": -0.13}, "below_the_conduction_band_eV": {"HSE06": 1.91, "screened hybrid": 2.11, "r²SCAN+rVV10": 1.63, "rev-vdW-DF2": 1.6, "r²SCAN+rVV10 with spin–orbit coupling": 1.54}}, {"transition": "(0/-1)", "from_the_vacuum_eV": {"HSE06": -4.27, "screened hybrid": -4.31, "r²SCAN+rVV10": -4.33, "rev-vdW-DF2": -4.31, "r²SCAN+rVV10 with spin–orbit coupling": -4.31}, "above_the_valence_band_eV": {"HSE06": 1.2, "screened hybrid": 1.45, "r²SCAN+rVV10": 1.01, "rev-vdW-DF2": 1.0, "r²SCAN+rVV10 with spin–orbit coupling": 0.78}, "below_the_conduction_band_eV": {"HSE06": 0.87, "screened hybrid": 1.12, "r²SCAN+rVV10": 0.69, "rev-vdW-DF2": 0.6, "r²SCAN+rVV10 with spin–orbit coupling": 0.63}}, {"transition": "(-1/-2)", "from_the_vacuum_eV": {"HSE06": -2.97, "screened hybrid": -3.02, "r²SCAN+rVV10": -3.04, "rev-vdW-DF2": -3.29, "r²SCAN+rVV10 with spin–orbit coupling": -3.04}, "above_the_valence_band_eV": {"HSE06": 2.5, "screened hybrid": 2.75, "r²SCAN+rVV10": 2.3, "rev-vdW-DF2": 2.02, "r²SCAN+rVV10 with spin–orbit coupling": 2.05}, "below_the_conduction_band_eV": {"HSE06": -0.42, "screened hybrid": -0.17, "r²SCAN+rVV10": -0.6, "rev-vdW-DF2": -0.42, "r²SCAN+rVV10 with spin–orbit coupling": -0.64}}], "agreement_of_the_methods": "HSE06, r²SCAN+rVV10 and rev-vdW-DF2 agree on the sign of the formation energy from the elements, and span 0.30 eV, or 6% of the largest. HSE06, screened hybrid, r²SCAN+rVV10 and rev-vdW-DF2 agree on its charge at mid-gap. From the vacuum, the 4 functionals' (+1/0) levels span 0.04 eV, or 2% of HSE06's gap. From the vacuum, the 4 functionals' (0/-1) levels span 0.06 eV, or 3% of HSE06's gap. From the vacuum, the 4 functionals' (-1/-2) levels span 0.32 eV, or 15% of HSE06's gap.", "states": [{"charge": 1, "method": "HSE06", "net_spin_μB": 1, "structure": "One Se lies 1.34 Å inwards and 0.39 Å sideways from a site of Se, with 2 W at 2.36 Å and 1 Si at 2.39 Å. One Si lies 0.08 Å along the normal and 0.88 Å sideways from a site of W, with 5 Se at 2.38 (×4) and 2.39 Å and 2 W at 2.64 Å. A site of Se is empty, and around it W–W is 3.57 Å, against 3.29 Å in the perfect sheet.", "largest_moments_μB": ["W 0.32", "W 0.31", "W 0.06", "W 0.06"], "Bader_charges_e": ["Se -0.82", "Si +1.64"], "one_electron_levels_in_the_gap_eV": {"HSE06": ["0.11: up, filled, 69% on W, 31% on Se", "1.14: up, empty, 70% on W, 30% on Se", "1.70: up, empty, 51% on W, 45% on Se", "1.79: up, empty, 77% on W, 22% on Se", "1.93: up, empty, 58% on W, 41% on Se", "2.00: up, empty, 56% on W, 44% on Se", "0.76: down, empty, 68% on W, 31% on Se", "1.30: down, empty, 71% on W, 29% on Se", "1.82: down, empty, 53% on W, 43% on Se", "2.05 (×2): down, empty, 54% on W, 45% on Se"], "r²SCAN+rVV10 with spin–orbit coupling": ["0.28: empty", "0.51: empty", "0.63: empty", "1.01: empty", "1.10: empty", "1.22: empty", "1.32: empty", "1.37 (×2): empty", "1.40: empty"]}, "charge_correction_eV": 0.74, "nearest_atoms": ["Se 0.00 0.40 -0.33", "Si 0.00 -1.98 -0.11", "W -1.79 1.90 0.01", "W 1.79 1.90 0.01", "Se 1.74 -2.06 -1.72", "Se -1.74 -2.07 -1.72", "Se 1.67 -2.02 1.57", "Se -1.67 -2.02 1.58", "W 1.65 -4.04 -0.04", "W -1.65 -4.04 -0.04", "Se -3.30 0.79 1.67", "Se 3.30 0.79 1.67", "Se 3.31 0.82 -1.68", "Se -3.31 0.82 -1.68", "Se -1.66 3.66 -1.70", "Se 1.66 3.66 -1.70", "Se 1.65 3.68 1.72", "Se -1.65 3.68 1.72", "W 3.38 -1.09 -0.03", "W -3.38 -1.09 -0.03", "Se 0.00 -4.97 -1.72", "Se 0.00 -4.94 1.65"], "next_states_found": [{"higher_by_eV": {"HSE06": 0.24}, "net_spin_μB": 3, "structure": "One Se lies 1.66 Å inwards and 0.25 Å sideways from a site of Se, with 2 W at 2.36 Å and 1 Si at 2.45 Å. One Si lies 0.80 Å sideways from a site of W, with 5 Se at 2.37 (×4) and 2.45 Å and 2 W at 2.68 Å. A site of Se is empty, and around it W–W is 3.82 Å, against 3.29 Å in the perfect sheet."}]}, {"charge": 0, "method": "HSE06", "net_spin_μB": 0, "structure": "One Se lies 1.23 Å inwards and 0.36 Å sideways from a site of Se, with 2 W at 2.36 Å and 1 Si at 2.40 Å. One Si lies 0.09 Å along the normal and 0.84 Å sideways from a site of W, with 5 Se at 2.37 (×4) and 2.40 Å and 2 W at 2.67 Å. A site of Se is empty, and around it W–W is 3.70 Å, against 3.29 Å in the perfect sheet.", "Bader_charges_e": ["Se -0.82", "Si +1.68"], "one_electron_levels_in_the_gap_eV": {"HSE06": ["0.30: filled, 68% on W, 31% on Se", "1.36: empty, 71% on W, 29% on Se", "1.85: empty, 52% on W, 43% on Se, 5% on Si"], "r²SCAN+rVV10 with spin–orbit coupling": ["0.16 (×2): filled", "0.69 (×2): empty", "1.11 (×2): empty"]}, "nearest_atoms": ["Se 0.00 0.41 -0.44", "Si 0.00 -1.96 -0.13", "W -1.85 1.81 0.01", "W 1.85 1.81 0.02", "Se 1.75 -2.07 -1.72", "Se 1.66 -2.01 1.56", "Se -1.74 -2.07 -1.73", "Se -1.66 -2.01 1.56", "W -1.67 -4.04 -0.04", "W 1.67 -4.04 -0.04", "Se 1.67 3.61 -1.68", "Se -1.67 3.61 -1.68", "Se -1.66 3.62 1.71", "Se 1.66 3.62 1.71", "Se 3.35 0.77 1.70", "Se -3.35 0.77 1.69", "Se 3.35 0.81 -1.71", "Se -3.35 0.81 -1.71", "W 3.39 -1.06 -0.03", "W -3.39 -1.06 -0.03", "Se 0.00 -4.96 -1.71", "Se 0.00 -4.93 1.63"], "next_states_found": [{"higher_by_eV": {"HSE06": 0.15}, "net_spin_μB": 2, "structure": "One Se lies 1.66 Å inwards and 0.30 Å sideways from a site of Se, with 2 W at 2.35 Å and 1 Si at 2.39 Å. One Si lies 0.80 Å sideways from a site of W, with 5 Se at 2.37 (×4) and 2.39 Å and 2 W at 2.68 Å. A site of Se is empty, and around it W–W is 3.79 Å, against 3.29 Å in the perfect sheet."}]}, {"charge": -1, "method": "HSE06", "net_spin_μB": 1, "structure": "One Se lies 1.66 Å inwards and 0.29 Å sideways from a site of Se, with 2 W at 2.35 Å and 1 Si at 2.39 Å. One Si lies 0.78 Å sideways from a site of W, with 5 Se at 2.37 (×4) and 2.39 Å and 2 W at 2.70 Å. A site of Se is empty, and around it W–W is 3.88 Å, against 3.29 Å in the perfect sheet.", "largest_moments_μB": ["W 0.53", "W 0.53", "W -0.08", "W -0.08"], "Bader_charges_e": ["Se -0.81", "Si +1.72"], "one_electron_levels_in_the_gap_eV": {"HSE06": ["0.21: up, filled, 63% on W, 35% on Se", "0.41: up, filled, 68% on W, 31% on Se", "0.49: up, filled, 68% on W, 32% on Se", "1.89: up, empty, 68% on W, 32% on Se", "0.25: down, filled, 63% on W, 35% on Se", "0.52: down, filled, 68% on W, 31% on Se", "1.94: down, empty, 71% on W, 29% on Se"], "r²SCAN+rVV10 with spin–orbit coupling": ["0.04: filled", "0.26: filled", "0.29: filled", "0.39: filled", "1.20: empty", "1.27: empty", "1.32: empty"]}, "charge_correction_eV": 0.73, "nearest_atoms": ["Se 0.00 0.45 0.00", "Si 0.00 -1.93 0.00", "W -1.94 1.78 0.00", "W 1.94 1.78 0.00", "Se 1.70 -2.05 1.64", "Se 1.70 -2.05 -1.64", "Se -1.70 -2.05 1.64", "Se -1.70 -2.05 -1.64", "W 1.68 -4.04 0.00", "W -1.68 -4.04 0.00", "Se -1.67 3.58 -1.70", "Se 1.67 3.58 1.70", "Se 1.67 3.58 -1.70", "Se -1.67 3.58 1.70", "Se 3.39 0.74 1.72", "Se 3.39 0.74 -1.72", "Se -3.39 0.74 1.72", "Se -3.39 0.74 -1.72", "W 3.40 -1.10 0.00", "W -3.41 -1.10 0.00", "Se 0.00 -4.95 1.67", "Se 0.00 -4.95 -1.67"], "next_states_found": [{"higher_by_eV": {"HSE06": 0.17}, "net_spin_μB": 1, "structure": "One Si lies 0.22 Å along the normal and 0.70 Å sideways from a site of W, with 5 Se at 2.37 (×4) and 2.46 Å and 2 W at 2.77 Å. A site of Se is empty, and around it W–W is 3.41 Å, against 3.29 Å in the perfect sheet. The two sites are 2.52 Å apart."}]}, {"charge": -2, "method": "HSE06", "net_spin_μB": 0, "structure": "One Si lies 0.24 Å along the normal and 0.66 Å sideways from a site of W, with 5 Se at 2.38 (×4) and 2.46 Å and 2 W at 2.81 Å. A site of Se is empty, and around it W–W is 3.20 Å, against 3.29 Å in the perfect sheet. The two sites are 2.52 Å apart.", "Bader_charges_e": ["Si +1.59"], "one_electron_levels_in_the_gap_eV": {"HSE06": ["0.08: filled, 63% on W, 33% on Se", "0.29: filled, 69% on W, 29% on Se", "0.73: filled, 67% on W, 31% on Se", "1.02: filled, 61% on W, 33% on Se, 6% on Si"], "r²SCAN+rVV10 with spin–orbit coupling": ["0.12 (×2): filled", "0.51 (×2): filled", "0.74 (×2): filled"]}, "charge_correction_eV": 2.98, "nearest_atoms": ["Si 0.00 -1.28 -0.32", "Se 0.00 0.97 -1.31", "Se -1.61 -1.46 1.43", "Se 1.61 -1.46 1.43", "Se 1.80 -1.63 -1.83", "Se -1.80 -1.63 -1.83", "W 1.60 2.31 -0.04", "W -1.60 2.31 -0.05", "W 1.67 -3.53 -0.10", "W -1.67 -3.52 -0.10", "Se 3.20 1.28 1.59", "Se -3.20 1.28 1.59", "Se -1.59 4.11 1.68", "Se 1.59 4.11 1.68", "W -3.38 -0.59 -0.11", "W 3.38 -0.59 -0.11", "Se 0.00 -4.46 -1.75", "Se 0.00 -4.39 1.59"], "next_states_found": [{"higher_by_eV": {"HSE06": 0.08}, "net_spin_μB": 2, "structure": "One Se lies 1.66 Å inwards and 0.17 Å sideways from a site of Se, with 2 W at 2.37 Å and 1 Si at 2.40 Å. One Si lies 0.68 Å sideways from a site of W, with 5 Se at 2.37 (×4) and 2.40 Å and 2 W at 2.75 Å. A site of Se is empty, and around it W–W is 4.10 Å, against 3.29 Å in the perfect sheet."}, {"higher_by_eV": {"HSE06": 0.1}, "net_spin_μB": 0, "structure": "One Se lies 1.66 Å inwards and 0.23 Å sideways from a site of Se, with 2 W at 2.36 Å and 1 Si at 2.38 Å. One Si lies 0.70 Å sideways from a site of W, with 5 Se at 2.37 Å and 2 W at 2.74 Å. A site of Se is empty, and around it W–W is 3.96 Å, against 3.29 Å in the perfect sheet. Its moments are opposed (a broken-symmetry state), so this isn't a true gap between multiplets."}]}], "lowest_neutral_shapes_of_the_search": [{"method": "r²SCAN+rVV10, roughly, in the small cell", "above_the_lowest_eV": 0.0, "net_spin_μB": 0, "structure": "One Se lies 1.17 Å inwards and 0.34 Å sideways from a site of Se, with 2 W at 2.37 Å and 1 Si at 2.42 Å. One Si lies 0.10 Å along the normal and 0.83 Å sideways from a site of W, with 5 Se at 2.37 (×4) and 2.42 Å and 2 W at 2.68 Å. A site of Se is empty, and around it W–W is 3.69 Å, against 3.30 Å in the perfect sheet."}, {"method": "r²SCAN+rVV10, roughly, in the small cell", "above_the_lowest_eV": 0.15, "net_spin_μB": 2, "structure": "One Se lies 1.65 Å inwards and 0.30 Å sideways from a site of Se, with 2 W at 2.35 Å and 1 Si at 2.40 Å. One Si lies 0.80 Å sideways from a site of W, with 5 Se at 2.37 (×4) and 2.40 Å and 2 W at 2.68 Å. A site of Se is empty, and around it W–W is 3.79 Å, against 3.30 Å in the perfect sheet."}, {"method": "r²SCAN+rVV10, roughly, in the small cell", "above_the_lowest_eV": 0.63, "net_spin_μB": 0, "structure": "One Si lies 0.38 Å along the normal and 0.77 Å sideways from a site of W, with 4 Se at 2.37, 2.41, 2.59 and 2.64 Å and 3 W at 2.59, 2.81 and 3.24 Å. From it, that site's other neighbours are 1 Se at 3.60 Å. A site of Se is empty, and around it W–W is 3.16 Å, against 3.30 Å in the perfect sheet. The two sites are 2.52 Å apart."}, {"method": "r²SCAN+rVV10, roughly, in the small cell", "above_the_lowest_eV": 0.73, "net_spin_μB": 2, "structure": "One Si lies 0.30 Å along the normal and 0.75 Å sideways from a site of W, with 4 Se at 2.41, 2.46 and 2.50 (×2) Å and 3 W at 2.56, 2.83 and 3.25 Å. From it, that site's other neighbours are 1 Se at 3.58 Å. A site of Se is empty, and around it W–W is 3.20 Å, against 3.30 Å in the perfect sheet. The two sites are 2.53 Å apart."}], "run_times": ["r²SCAN+rVV10 single point in our DFT code (48 atoms): 18 s on 4 vCPUs (AMD EPYC).", "r²SCAN+rVV10 rough relaxations of the search, up to eight in turn, in our DFT code, 23 runs (47 atoms): 62 to 1,289 s each on 4 vCPUs (AMD EPYC 9755).", "relaxations with a learned potential, and not DFT (47 atoms): 5 s on one shared H100.", "relaxations with the learned potential PET-MAD, and not DFT (47 atoms): 114 s on 16 vCPUs (AMD EPYC).", "r²SCAN+rVV10 single point in our DFT code, 7 runs (107 to 108 atoms): 36 to 177 s each on 16 vCPUs (AMD EPYC, AMD EPYC 9755, Intel Xeon 6975P-C, Intel Xeon Platinum 8259CL).", "r²SCAN+rVV10 relaxation in our DFT code, 14 runs (107 atoms): 100 to 339 s each on 16 vCPUs (AMD EPYC 9755, Intel Xeon 6975P-C, Intel Xeon Platinum 8259CL).", "HSE06 single point in our DFT code (108 atoms): 14 s on one H200.", "HSE06 relaxation in our DFT code, 19 runs (107 atoms): 13 to 33 s each on one H100.", "HSE06 search for a lower electronic state in our DFT code, 6 runs (107 atoms): 44 to 105 s each on one H100.", "r²SCAN+rVV10 search for a lower electronic state in our DFT code, 6 runs (107 atoms): 453 to 4,619 s each on 16 vCPUs (AMD EPYC 9755, Intel Xeon 6975P-C, Intel Xeon Platinum 8259CL, Intel Xeon Platinum 8488C).", "screened hybrid single point in our DFT code (108 atoms): 24 s on one H100.", "screened hybrid single point with a search for a lower electronic state in our DFT code, 5 runs (107 atoms): 47 to 119 s each on one H100.", "rev-vdW-DF2 single point in our DFT code (108 atoms): 27 s on 16 vCPUs (AMD EPYC).", "rev-vdW-DF2 relaxation with a search for a lower electronic state in our DFT code, 5 runs (107 atoms): 117 to 392 s each on 16 vCPUs (AMD EPYC 9755, Intel Xeon 6975P-C).", "r²SCAN+rVV10 spin–orbit single point in our DFT code (108 atoms): 14 s on one H100.", "r²SCAN+rVV10 spin–orbit single point with a search for a lower electronic state in our DFT code, 5 runs (107 atoms): 20 to 48 s each on one H100."]}